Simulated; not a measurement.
{"material": "amorphous BLaO₃ on GaN", "family": "amorphous insulators on GaN and silicon carbide", "design": {"channel": "GaN", "host": "La", "guest": "B", "share": 0.5, "nitrogen": 0}, "what": "one cell of amorphous BLaO₃", "formula": "La21B21O63", "method": "Quenched from the melt with the learned potential PET-MAD, which also gave the vibrations, and relaxed with its cell in r²SCAN (our DFT code). The gap with vibrations is from one snapshot, so its difference from the gap at rest is noisy. A gap is at Γ. It passes over one filled level for every 20 anions, and up to as many empty ones that are spread over fewer than ten atoms. The optical permittivity is from r²SCAN in VASP.", "check_against_measurements": {"summary": "Barriers for holes were compared with 18 photoemission values from three groups, mostly of simple oxides on GaN. A change of insulator within one group's values was 0.63 eV off, against 1.03 eV for predicting no change, but among the metal oxides alone it was hardly better than predicting no change. Barriers for electrons failed the same check (1.6 eV off, no better than no change), and oxynitrides, the interface's own dipole and the other properties are unchecked.", "properties": {"barrier for holes": {"bar": "missed, with an error in a change of 0.63 eV, where 0.5 was allowed and predicting no change gives 1.03", "least_change_taken_as_resolved": "0.65 eV"}}, "failed": {"barrier for electrons": "an error in a change of 1.63 eV, against a bar of 0.50 and 1.60 for predicting no change"}}, "known_limit": "Against 12 measured cases on GaN and SiC, ten of this method's conduction edges were within about 0.8 eV, as often high as low. MgO's was about 3 eV too low, and that of an oxide of Al and Ti 1.5 eV too high. So a change in the barrier for electrons between insulators was no better than predicting none.", "caveats": ["By our own rule, a cell is partly crystallised if its cations' strongest Bragg peak is over half a perfect crystal's. Glassy ones have 0.15 to 0.4 of it, and some lie between.", "The hybrid's gaps of these glasses can miss those of real films by about 2 eV either way. Silica's is 9.9 eV against a measured 8.9 (Afanas'ev and Stesmans, 2000), and MgO's barriers on GaN are 2.3 eV for holes and 0.1 for electrons, against a measured 1.2 and 2.8 (Supardan and colleagues, 2019)."], "quench_ps": 14.4, "partly_crystallised": false, "density_g_cm3": 4.764, "optical_permittivity_zz": 3.345, "gap_ev": {"r2scan": 4.888, "hse06": 5.988, "dielectric_dependent_pbe0": 7.203, "dielectric_dependent_pbe0_with_vibrations": 6.919}, "cations": {"B": {"anions_around": 3.0, "median_bond_angstrom": 1.376}, "La": {"anions_around": 7.762, "median_bond_angstrom": 2.534}}, "largest_force_left_ev_angstrom": 0.05, "structure_from_learned_potential": {"lattice_angstrom": [[11.382, 0.0, 0.0], [0.0, 11.382, 0.0], [0.0, 0.0, 11.382]], "sites_fractional": [["B", 0.9393, 0.5673, 0.6828], ["O", 0.1658, 0.3736, 0.3184], ["B", 0.1036, 0.4094, 0.9835], ["La", 0.2646, 0.1807, 0.6194], ["B", 0.8095, 0.3393, 0.3248], ["La", 0.1089, 0.2433, 0.1791], ["O", 0.3763, 0.0206, 0.584], ["La", 0.0035, 0.0063, 0.9562], ["La", 0.944, 0.9278, 0.2521], ["O", 0.879, 0.5442, 0.7821], ["La", 0.0244, 0.3657, 0.4528], ["O", 0.3519, 0.5218, 0.5096], ["O", 0.9505, 0.6745, 0.6285], ["O", 0.7883, 0.8393, 0.5397], ["O", 0.0558, 0.5771, 0.3998], ["O", 0.424, 0.3961, 0.2659], ["O", 0.7409, 0.9505, 0.2794], ["B", 0.2087, 0.1527, 0.871], ["O", 0.998, 0.3544, 0.0017], ["O", 0.9525, 0.1099, 0.1275], ["La", 0.1411, 0.7223, 0.0183], ["B", 0.5874, 0.7515, 0.7247], ["O", 0.3299, 0.2239, 0.1845], ["B", 0.8367, 0.7773, 0.0397], ["B", 0.2085, 0.8535, 0.7658], ["O", 0.6541, 0.0968, 0.1065], ["La", 0.9749, 0.8826, 0.6321], ["O", 0.1017, 0.8958, 0.1077], ["O", 0.5995, 0.2572, 0.9904], ["O", 0.8067, 0.4248, 0.4097], ["O", 0.5472, 0.5391, 0.0822], ["O", 0.4992, 0.8781, 0.9179], ["La", 0.3806, 0.3135, 0.9846], ["O", 0.8728, 0.9921, 0.7663], ["B", 0.224, 0.5051, 0.8237], ["O", 0.3211, 0.1648, 0.8256], ["La", 0.945, 0.3368, 0.7952], ["La", 0.4993, 0.0033, 0.7436], ["B", 0.3819, 0.8612, 0.9215], ["O", 0.7344, 0.4584, 0.1164], ["O", 0.3196, 0.8446, 0.0213], ["O", 0.1413, 0.0615, 0.3075], ["B", 0.6991, 0.1888, 0.6492], ["B", 0.691, 0.8811, 0.5932], ["O", 0.9159, 0.3104, 0.2731], ["B", 0.091, 0.0648, 0.4181], ["O", 0.9201, 0.7109, 0.9855], ["O", 0.5512, 0.404, 0.8542], ["B", 0.6422, 0.514, 0.1577], ["O", 0.3421, 0.5953, 0.0819], ["O", 0.9244, 0.7177, 0.3169], ["O", 0.6237, 0.1602, 0.7357], ["O", 0.8431, 0.8962, 0.0565], ["La", 0.6189, 0.8912, 0.1273], ["La", 0.7473, 0.5762, 0.93], ["O", 0.4658, 0.9508, 0.2766], ["O", 0.2323, 0.6104, 0.7707], ["O", 0.609, 0.6637, 0.8028], ["La", 0.4151, 0.8488, 0.4656], ["La", 0.1733, 0.6382, 0.5685], ["La", 0.2634, 0.5442, 0.2872], ["O", 0.674, 0.2194, 0.5377], ["O", 0.6689, 0.8434, 0.7116], ["O", 0.1133, 0.4762, 0.8795], ["La", 0.4767, 0.5335, 0.7047], ["B", 0.6362, 0.3368, 0.8997], ["O", 0.2052, 0.3877, 0.5724], ["O", 0.4093, 0.3376, 0.5834], ["O", 0.0906, 0.6432, 0.2053], ["O", 0.1926, 0.1319, 0.99], ["O", 0.1, 0.1613, 0.4904], ["B", 0.0213, 0.6471, 0.3048], ["O", 0.1118, 0.8591, 0.8374], ["B", 0.8444, 0.1058, 0.7818], ["B", 0.4011, 0.2765, 0.2692], ["O", 0.4581, 0.2106, 0.3524], ["B", 0.4508, 0.6062, 0.1193], ["O", 0.2715, 0.7241, 0.4143], ["B", 0.5666, 0.6598, 0.2944], ["O", 0.1958, 0.3964, 0.0555], ["O", 0.1133, 0.1667, 0.7968], ["O", 0.1918, 0.8365, 0.6478], ["La", 0.7776, 0.6365, 0.4626], ["O", 0.4903, 0.75, 0.6544], ["O", 0.0216, 0.9708, 0.452], ["La", 0.3022, 0.0046, 0.1596], ["O", 0.5914, 0.7276, 0.3845], ["O", 0.6291, 0.531, 0.5632], ["O", 0.7112, 0.2765, 0.2929], ["O", 0.8229, 0.1812, 0.6832], ["La", 0.5747, 0.3817, 0.4362], ["O", 0.4762, 0.6825, 0.2151], ["O", 0.7305, 0.7242, 0.0736], ["B", 0.3204, 0.4127, 0.5506], ["O", 0.4606, 0.1042, 0.0226], ["O", 0.3124, 0.4271, 0.8259], ["B", 0.5688, 0.1443, 0.0393], ["O", 0.992, 0.4715, 0.6306], ["O", 0.8623, 0.1566, 0.8886], ["O", 0.6108, 0.9554, 0.5468], ["La", 0.6231, 0.0815, 0.37], ["O", 0.753, 0.3593, 0.89], ["O", 0.3225, 0.8717, 0.8103], ["La", 0.807, 0.2486, 0.0892], ["O", 0.6351, 0.5584, 0.2736]]}, "structure_after_r2scan": {"lattice_angstrom": [[10.815, -0.413, 0.138], [-0.413, 12.005, 0.203], [0.138, 0.203, 11.167]], "sites_fractional": [["B", 0.9139, 0.5756, 0.6921], ["O", 0.134, 0.3834, 0.3479], ["B", 0.1174, 0.4173, 0.026], ["La", 0.28, 0.1593, 0.5902], ["B", 0.7833, 0.3314, 0.3138], ["La", 0.1068, 0.2403, 0.2173], ["O", 0.4085, 0.0203, 0.5627], ["La", 0.0102, 0.0088, 0.9549], ["La", 0.9269, 0.9289, 0.2644], ["O", 0.9175, 0.5598, 0.8122], ["La", 0.9779, 0.3484, 0.4789], ["O", 0.2927, 0.508, 0.5407], ["O", 0.9234, 0.679, 0.6344], ["O", 0.8097, 0.8414, 0.4921], ["O", 0.0207, 0.5883, 0.4083], ["O", 0.4092, 0.3861, 0.2882], ["O", 0.729, 0.0054, 0.2544], ["B", 0.2464, 0.1163, 0.8473], ["O", 0.0069, 0.3552, 0.0301], ["O", 0.9628, 0.1104, 0.1238], ["La", 0.1373, 0.7268, 0.0215], ["B", 0.6091, 0.747, 0.7102], ["O", 0.3327, 0.2169, 0.1939], ["B", 0.822, 0.7775, 0.0481], ["B", 0.21, 0.8547, 0.7631], ["O", 0.6898, 0.0782, 0.9986], ["La", 0.9645, 0.8819, 0.6531], ["O", 0.0997, 0.8982, 0.111], ["O", 0.5962, 0.2509, 0.9759], ["O", 0.786, 0.421, 0.3876], ["O", 0.5253, 0.5412, 0.0846], ["O", 0.5188, 0.8838, 0.9031], ["La", 0.3779, 0.2921, 0.9809], ["O", 0.8773, 0.0242, 0.7549], ["B", 0.2332, 0.5188, 0.8566], ["O", 0.3631, 0.1546, 0.8047], ["La", 0.9801, 0.371, 0.806], ["La", 0.5333, 0.0021, 0.7267], ["B", 0.3937, 0.8679, 0.9146], ["O", 0.7137, 0.4616, 0.1198], ["O", 0.3329, 0.8533, 0.0212], ["O", 0.1335, 0.0466, 0.3036], ["B", 0.7308, 0.2029, 0.6381], ["B", 0.7146, 0.8737, 0.5583], ["O", 0.8946, 0.2878, 0.2832], ["B", 0.0875, 0.0637, 0.4175], ["O", 0.9093, 0.7168, 0.9972], ["O", 0.5679, 0.4103, 0.8551], ["B", 0.6212, 0.5152, 0.1624], ["O", 0.3248, 0.6156, 0.0759], ["O", 0.92, 0.7237, 0.2947], ["O", 0.6514, 0.1672, 0.7274], ["O", 0.8394, 0.8901, 0.0679], ["La", 0.6094, 0.9056, 0.1116], ["La", 0.745, 0.5771, 0.9406], ["O", 0.4564, 0.9506, 0.2799], ["O", 0.2453, 0.6102, 0.7827], ["O", 0.6275, 0.6641, 0.7922], ["La", 0.4206, 0.8384, 0.4631], ["La", 0.1536, 0.646, 0.5788], ["La", 0.2531, 0.5366, 0.2982], ["O", 0.7022, 0.2268, 0.5236], ["O", 0.7061, 0.8304, 0.6813], ["O", 0.1278, 0.505, 0.9368], ["La", 0.4687, 0.5362, 0.7101], ["B", 0.6496, 0.3404, 0.8969], ["O", 0.1532, 0.3586, 0.6301], ["O", 0.3754, 0.3442, 0.604], ["O", 0.0889, 0.6305, 0.2063], ["O", 0.2171, 0.1263, 0.9702], ["O", 0.097, 0.1698, 0.4591], ["B", 0.0103, 0.6489, 0.3003], ["O", 0.1068, 0.8495, 0.8377], ["B", 0.8843, 0.1356, 0.7672], ["B", 0.3852, 0.272, 0.2896], ["O", 0.4181, 0.2099, 0.3894], ["B", 0.4382, 0.617, 0.1148], ["O", 0.271, 0.7066, 0.4202], ["B", 0.5647, 0.6633, 0.2894], ["O", 0.214, 0.3901, 0.091], ["O", 0.1579, 0.079, 0.77], ["O", 0.1937, 0.835, 0.644], ["La", 0.7878, 0.6266, 0.4551], ["O", 0.503, 0.7476, 0.6473], ["O", 0.0275, 0.9748, 0.4773], ["La", 0.2926, 0.0025, 0.1557], ["O", 0.5993, 0.7305, 0.3754], ["O", 0.6133, 0.5265, 0.5573], ["O", 0.6759, 0.2752, 0.2781], ["O", 0.8617, 0.2129, 0.6696], ["La", 0.562, 0.3777, 0.4464], ["O", 0.4718, 0.6872, 0.2104], ["O", 0.7037, 0.729, 0.0723], ["B", 0.2698, 0.4021, 0.5914], ["O", 0.4736, 0.0879, 0.0375], ["O", 0.3056, 0.4318, 0.8487], ["B", 0.5852, 0.1318, 0.9994], ["O", 0.9186, 0.4823, 0.6239], ["O", 0.926, 0.1828, 0.8695], ["O", 0.6327, 0.9487, 0.5297], ["La", 0.5981, 0.0899, 0.3754], ["O", 0.7741, 0.3608, 0.895], ["O", 0.3305, 0.8771, 0.8042], ["La", 0.8142, 0.2329, 0.0835], ["O", 0.6176, 0.5601, 0.278]]}, "run_times": ["r²SCAN and HSE06 on the channel's crystal in our DFT code (4 atoms): 11 s on 16 vCPUs (Intel Xeon).", "melt, quench and vibrations of the glass with PET-MAD, 6 runs (105 atoms): 2,543 to 3,599 s each on 4 vCPUs (AMD EPYC).", "r²SCAN relaxation of the glass in our DFT code, 6 runs (105 atoms): 509 to 1,582 s each on 16 vCPUs (AMD EPYC, Intel Xeon).", "levels of the glass in our DFT code, once with HSE06 and twice with dielectric-dependent PBE0, 6 runs (105 atoms): 310 to 677 s each on 16 vCPUs (AMD EPYC, Intel Xeon).", "melt and quench of the insulator on the channel with PET-MAD, 10 runs (292 atoms): 1,561 to 2,858 s each on 16 vCPUs (AMD EPYC).", "r²SCAN relaxation of the stack in our DFT code, 10 runs (382 atoms): 406 to 1,367 s each on 16 vCPUs (AMD EPYC, Intel Xeon)."]}